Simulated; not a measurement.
{"material": "amorphous ZrO₂", "defect": "Zr vacancy", "method": "These results are calculated by density functional theory, in the hybrid HSE06 unless a key names another functional. The film is modelled by 6 periodic cells, with no surface, which were chosen from 12 for a low energy and a wide gap. First the learned potential PET-MAD-S 1.6 quenched them from the melt at about 70 K/ps, with springs to keep hot anions from pairing. r²SCAN then aged each by keeping whichever of over 100 local disturbances lowered it, and r²SCAN+rVV10 relaxed it to zero stress. Plain r²SCAN then relaxed its atoms once more. Each site is a random Zr atom of a cell. The film only relaxes about the defect, and isn't melted or annealed with it. The search can move the defect by a bond or more, and to another place at each charge. Our plane-wave PAW DFT code relaxed each charge at fixed volume and spin, first in r²SCAN (500 eV) from distorted starts and from the neighbouring charges' structures, and then in HSE06 (450 eV) from the best of those, at Γ. Spin–orbit coupling and zero-point motion are left out. Charged cells have Kumagai and Oba's correction, and vertical levels that of Gake et al., both in our own code, with the film's dielectric constants from perturbation theory in r²SCAN, at Γ in one to three of its cells.", "known_error": "In our tests, mostly on vacancies, H and main-group guests in oxides and nitrides, a site's thermodynamic level in HSE06 moved by 0.05 eV in VASP at the same structures (root mean square), by 0.2 in a cell four times as large, and by 0.2 with 60% more starts, which moved a mean of six sites by 0.1. Most hardly moved, and a few by 1 eV or more. Those starts moved HSE06's vertical levels by 0.4 eV, and formation energies in both HSE06 and r²SCAN by 0.2, apart from two sites in Si₃N₄. Where we compared them, HSE06's gaps of such cells lay from about 1.5 eV under measured ones (SiO₂ and AlN) to about 1 over (Nb₂O₅), so whether a level near an edge is in a real film's gap isn't settled.", "check_against_measurements": "In HSE06, eleven vertical levels in amorphous oxides were 0.9 eV from measured absorption, photoemission and detrapping energies (root mean square), which misses our bar of 0.6, though an absorption also has the attraction that these leave out. The error in a change was 1.2 eV, against 2.1 for predicting none. HSE06's thermodynamic levels in two silicate glasses failed against redox potentials in melts: under 80% of pairs were in order, and changes were worse than predicting none. A melt compensates each charge and these cells don't, and the errors follow the defect's charge, by about 1 eV for each unit.", "definitions": "A level is the Fermi level at which two relaxed charges are equal in energy, whatever barrier lies between them. A vertical level keeps the atoms of its first charge, and has no attraction between electron and hole. Each method's edges are its own highest filled and lowest empty levels of the same cell with nothing added. They can be tail states, and they and the film's own traps can lie on the miscoordinated atoms that a fast quench leaves. U is the level at which a charge gains an electron less that at which it loses one. It is given only at sites where every carrier is on or beside the defect, so its mean needn't be the difference of the mean levels. A carrier counts as spread if under about half of it lies in a sphere of 15 atoms' volume. So small a cell can't hold a shallow, hydrogen-like state. A state with no unpaired electron is spin-restricted. Each method has its own state of each charge, which is the lowest that it found, except that one with a spread carrier has to be 0.7 eV lower to count, and one with a carrier trapped elsewhere 0.5 eV. Charges that weren't tried can be lower, as the film itself can trap further carriers. A bond is any contact within 0.45 Å of the covalent radii's sum that no third atom bridges at over 80°. Formation energies have the Fermi level at the method's own valence edge, and exchange atoms with ω-Zr. They leave out what the glass itself gained, where undoing the defect shows a gain.", "charges_tried": ["−2", "−3", "−4"], "sites": 6, "levels": [{"charges": "−2/−3", "above_valence_edge_in_hse06_ev": {"mean": 2.42, "standard_deviation": 0.22, "sites": 6}, "below_conduction_edge_in_hse06_ev": {"mean": 2.78, "standard_deviation": 0.17, "sites": 6}, "above_valence_edge_by_site_in_hse06_ev": [2.52, 2.72, 2.56, 2.14, 2.2, 2.39], "above_valence_edge_in_r2scan_ev": {"mean": 1.46, "standard_deviation": 0.19, "sites": 6}}, {"charges": "−3/−4", "above_valence_edge_in_hse06_ev": {"mean": 1.83, "standard_deviation": 0.27, "sites": 6}, "below_conduction_edge_in_hse06_ev": {"mean": 3.38, "standard_deviation": 0.17, "sites": 6}, "above_valence_edge_by_site_in_hse06_ev": [1.84, 2.06, 1.93, 1.34, 1.78, 2.04], "above_valence_edge_in_r2scan_ev": {"mean": 1.12, "standard_deviation": 0.25, "sites": 6}}, {"charges": "−2/−4", "above_valence_edge_in_hse06_ev": {"mean": 2.13, "standard_deviation": 0.23, "sites": 6}, "below_conduction_edge_in_hse06_ev": {"mean": 3.08, "standard_deviation": 0.15, "sites": 6}, "above_valence_edge_by_site_in_hse06_ev": [2.18, 2.39, 2.25, 1.74, 1.99, 2.22], "above_valence_edge_in_r2scan_ev": {"mean": 1.29, "standard_deviation": 0.2, "sites": 6}}], "vertical_levels": [{"from_charge": "−3", "to_charge": "−2", "above_valence_edge_in_hse06_ev": {"mean": 0.3, "sites": 1}, "below_conduction_edge_in_hse06_ev": {"mean": 4.94, "sites": 1}, "above_valence_edge_by_site_in_hse06_ev": [null, null, null, null, null, 0.3], "notes_on_hse06": ["At 5 of the 6 sites there is no value, as a carrier lay away from the defect, the orbital nearest the gap wasn't the defect's, the changed state wasn't found on it, or a calculation failed. The mean leaves such sites out."]}, {"from_charge": "−3", "to_charge": "−4", "above_valence_edge_in_hse06_ev": {"mean": 3.58, "standard_deviation": 0.31, "sites": 6}, "below_conduction_edge_in_hse06_ev": {"mean": 1.63, "standard_deviation": 0.22, "sites": 6}, "above_valence_edge_by_site_in_hse06_ev": [3.59, 3.83, 3.6, 3.04, 3.47, 3.93]}, {"from_charge": "−4", "to_charge": "−3", "above_valence_edge_in_hse06_ev": {"mean": 0.53, "standard_deviation": 0.06, "sites": 4}, "below_conduction_edge_in_hse06_ev": {"mean": 4.7, "standard_deviation": 0.12, "sites": 4}, "above_valence_edge_by_site_in_hse06_ev": [0.48, null, 0.61, null, 0.5, 0.52], "notes_on_hse06": ["At 2 of the 6 sites there is no value, as a carrier lay away from the defect, the orbital nearest the gap wasn't the defect's, the changed state wasn't found on it, or a calculation failed. The mean leaves such sites out."]}], "u_by_charge_in_hse06_ev": {"−3": {"mean": -0.59, "standard_deviation": 0.17, "sites": 6}}, "states_in_hse06": [{"charge": "−2", "sites_by_where_its_carriers_lie": {"on or beside the defect": 6}, "sites_where_it_is_the_lowest_of_the_charges_tried_somewhere_in_the_gap": 6, "sites_by_unpaired_electrons": {"0": 6}, "sites_with_a_new_bond_between_anions": {"O–O": 6}, "formation_energy_in_r2scan_ev": {"mean": 15.37, "standard_deviation": 0.5, "sites": 6}}, {"charge": "−3", "sites_by_where_its_carriers_lie": {"on or beside the defect": 6}, "sites_where_it_is_the_lowest_of_the_charges_tried_somewhere_in_the_gap": 0, "sites_by_unpaired_electrons": {"1": 6}, "sites_by_element_with_most_spin": {"O": 6}, "formation_energy_in_r2scan_ev": {"mean": 16.83, "standard_deviation": 0.61, "sites": 6}}, {"charge": "−4", "sites_where_it_is_the_lowest_of_the_charges_tried_somewhere_in_the_gap": 6, "sites_by_unpaired_electrons": {"0": 6}, "formation_energy_in_r2scan_ev": {"mean": 17.95, "standard_deviation": 0.81, "sites": 6}}], "film": {"cells": 6, "atoms_in_a_cell": {"O": 72, "Zr": 36}, "atoms_of_all_its_cells_by_number_of_bonds_in_r2scan": {"O": {"2": 12, "3": 262, "4": 156, "5": 2}, "Zr": {"5": 6, "6": 79, "7": 109, "8": 21, "9": 1}}, "density_in_r2scan_rvv10_g_per_cm3": 5.51, "static_dielectric_constant_in_r2scan": 21.55, "electronic_dielectric_constant_in_r2scan": 4.72, "gap_in_hse06_ev": 5.21, "gap_in_r2scan_ev": 4.05, "cells_found_to_trap_one_hole_stably_with_nothing_added_in_hse06": "6 of 6", "level_of_that_hole_above_valence_edge_in_hse06_ev": {"mean": 0.97, "standard_deviation": 0.06, "sites": 6}, "cells_found_to_trap_one_electron_stably_with_nothing_added_in_hse06": "6 of 6", "level_of_that_electron_above_valence_edge_in_hse06_ev": {"mean": 4.61, "standard_deviation": 0.12, "sites": 6}}, "run_times": ["a batch of r²SCAN relaxations in our DFT code, 104 runs (107 to 108 atoms): 10 to 486 s each on 16 vCPUs (AMD EPYC).", "a batch of HSE06 relaxations in our DFT code, 44 runs (107 to 108 atoms): 42 to 935 s each on 16 vCPUs (AMD EPYC, Intel Xeon).", "a batch of HSE06 single points in our DFT code, 6 runs (107 atoms): 43 to 243 s each on 16 vCPUs (AMD EPYC)."]}